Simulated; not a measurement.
{"series": "Wet etching by water, with 3 further water molecules: M(OH)–M′ in a ten-atom cage, as on a (111) face", "what_changes": "the elements", "about": "These values are gathered from the members' own records, and the series may have further members that aren't given here. A pair of members is compared in the methods that have both. The methods disagree on it if two put it in opposite orders, each by more than any stated margin, and it's otherwise too close to tell if one is within that margin. Signs are counted likewise. A percentage is null where the mean size is within the margin. Agreement between methods doesn't show that they're right.", "quantities": [{"quantity": "the free-energy barrier at 25 °C, in kJ/mol, as the largest rise from the separate reactants, their complex or an intermediate", "methods_and_checks": ["Each cluster is a free molecule, whose name gives the bond that breaks after a dash, or as atoms 1 and 2 of its SMILES, and one step's rate isn't a film's etch rate. The functionals' values are def2-TZVPD single points by PySCF 2.15.1, in SMD water unless another continuum is named, on B3LYP-D4's structures, which a learned potential proposed, and with B3LYP-D4's vibrations. Any CCSD(T) is Psi4 1.11's DLPNO, with MP2's correction to the basis limit and ωB97M-V's solvation. The separate reactants are the cluster alone, and the etchant with its waters, each at 1 mol/L but for water, which is pure. Every method's barrier is along the path whose top is the lowest found by ωB97M-V, though it may start from a minimum beside that path, and every method's highest free energy is on that same path, which needn't be the lowest by the other methods. These calculations missed their check against measurements. ωB97M-V's barriers are 13 kJ/mol (17%) off on average for molecules in water, and order 49 of 53 clearly different pairs rightly, but its differences are about as far off as the measured ones are large. Against films' etch rates it's 27 kJ/mol (30%) off for Si, Ge and their compounds, and 44 (54%) too low for metals' oxides. It orders only 24 of 35 clear pairs of films rightly, and wrongly makes nitride faster than silica in dilute HF, and Ge slower than Si in H₂O₂."], "members": [{"member": "Si(OH)–Si at a corner of a ten-atom cage cut from silicon and capped with H, as on a (111) face", "note": "Associative. Its record lists a doubt.", "ωB97M-V": 102.5, "PBE0-D3(BJ)": 102.5, "r²SCAN-D4": 96.9, "LC-ωPBE-D3(BJ)": 122.5, "ωB97M-V in C-PCM": 113.6}, {"member": "Si(OH)–Ge at a corner of a ten-atom cage cut from silicon and capped with H, as on a (111) face, with Si elsewhere", "note": "Direct.", "ωB97M-V": 75.1, "PBE0-D3(BJ)": 77.0, "r²SCAN-D4": 70.2, "LC-ωPBE-D3(BJ)": 90.3, "ωB97M-V in C-PCM": 82.6}, {"member": "Ge(OH)–Si at a corner of a ten-atom cage cut from silicon and capped with H, as on a (111) face, with Si elsewhere", "note": "Direct.", "ωB97M-V": 150.5, "PBE0-D3(BJ)": 147.1, "r²SCAN-D4": 141.9, "LC-ωPBE-D3(BJ)": 165.3, "ωB97M-V in C-PCM": 162.1}, {"member": "Ge(OH)–Ge at a corner of a ten-atom cage cut from germanium and capped with H, as on a (111) face", "note": "Associative.", "ωB97M-V": 139.5, "PBE0-D3(BJ)": 136.3, "r²SCAN-D4": 129.0, "LC-ωPBE-D3(BJ)": 158.7, "ωB97M-V in C-PCM": 146.8}], "agreement": {"margin": 4.0, "all methods": {"on_each_member's_sign": {"agree": 4, "disagree": 0}, "on_each_pair's_order": {"agree": 6, "disagree": 0}}, "PBE0-D3(BJ) against ωB97M-V": {"on_each_member's_sign": {"agree": 4, "disagree": 0}, "on_each_pair's_order": {"agree": 6, "disagree": 0}, "mean_difference": -1.17, "mean_absolute_difference_as_percent_of_the_mean_size": 1.8, "mean_absolute_difference_in_changes_between_members_as_percent_of_their_mean_size": 7.3}, "r²SCAN-D4 against ωB97M-V": {"on_each_member's_sign": {"agree": 4, "disagree": 0}, "on_each_pair's_order": {"agree": 6, "disagree": 0}, "mean_difference": -7.4, "mean_absolute_difference_as_percent_of_the_mean_size": 6.3, "mean_absolute_difference_in_changes_between_members_as_percent_of_their_mean_size": 7.5}, "LC-ωPBE-D3(BJ) against ωB97M-V": {"on_each_member's_sign": {"agree": 4, "disagree": 0}, "on_each_pair's_order": {"agree": 6, "disagree": 0}, "mean_difference": 17.3, "mean_absolute_difference_as_percent_of_the_mean_size": 14.8, "mean_absolute_difference_in_changes_between_members_as_percent_of_their_mean_size": 7.4}, "ωB97M-V in C-PCM against ωB97M-V": {"on_each_member's_sign": {"agree": 4, "disagree": 0}, "on_each_pair's_order": {"agree": 6, "disagree": 0}, "mean_difference": 9.38, "mean_absolute_difference_as_percent_of_the_mean_size": 8.0, "mean_absolute_difference_in_changes_between_members_as_percent_of_their_mean_size": 6.3}}}, {"quantity": "the path's highest free energy above the separate reactants at 25 °C, in kJ/mol", "methods_and_checks": ["Each cluster is a free molecule, whose name gives the bond that breaks after a dash, or as atoms 1 and 2 of its SMILES, and one step's rate isn't a film's etch rate. The functionals' values are def2-TZVPD single points by PySCF 2.15.1, in SMD water unless another continuum is named, on B3LYP-D4's structures, which a learned potential proposed, and with B3LYP-D4's vibrations. Any CCSD(T) is Psi4 1.11's DLPNO, with MP2's correction to the basis limit and ωB97M-V's solvation. The separate reactants are the cluster alone, and the etchant with its waters, each at 1 mol/L but for water, which is pure. Every method's barrier is along the path whose top is the lowest found by ωB97M-V, though it may start from a minimum beside that path, and every method's highest free energy is on that same path, which needn't be the lowest by the other methods. These calculations missed their check against measurements. ωB97M-V's barriers are 13 kJ/mol (17%) off on average for molecules in water, and order 49 of 53 clearly different pairs rightly, but its differences are about as far off as the measured ones are large. Against films' etch rates it's 27 kJ/mol (30%) off for Si, Ge and their compounds, and 44 (54%) too low for metals' oxides. It orders only 24 of 35 clear pairs of films rightly, and wrongly makes nitride faster than silica in dilute HF, and Ge slower than Si in H₂O₂."], "members": [{"member": "Si(OH)–Si at a corner of a ten-atom cage cut from silicon and capped with H, as on a (111) face", "ωB97M-V": 102.5, "PBE0-D3(BJ)": 102.5, "r²SCAN-D4": 96.9, "LC-ωPBE-D3(BJ)": 122.5, "ωB97M-V in C-PCM": 113.6}, {"member": "Si(OH)–Ge at a corner of a ten-atom cage cut from silicon and capped with H, as on a (111) face, with Si elsewhere", "ωB97M-V": 75.1, "PBE0-D3(BJ)": 77.0, "r²SCAN-D4": 70.2, "LC-ωPBE-D3(BJ)": 90.3, "ωB97M-V in C-PCM": 82.6}, {"member": "Ge(OH)–Si at a corner of a ten-atom cage cut from silicon and capped with H, as on a (111) face, with Si elsewhere", "ωB97M-V": 150.5, "PBE0-D3(BJ)": 147.1, "r²SCAN-D4": 141.9, "LC-ωPBE-D3(BJ)": 165.3, "ωB97M-V in C-PCM": 162.1}, {"member": "Ge(OH)–Ge at a corner of a ten-atom cage cut from germanium and capped with H, as on a (111) face", "ωB97M-V": 139.5, "PBE0-D3(BJ)": 136.3, "r²SCAN-D4": 129.0, "LC-ωPBE-D3(BJ)": 158.7, "ωB97M-V in C-PCM": 146.8}], "agreement": {"margin": 4.0, "all methods": {"on_each_member's_sign": {"agree": 4, "disagree": 0}, "on_each_pair's_order": {"agree": 6, "disagree": 0}}, "PBE0-D3(BJ) against ωB97M-V": {"on_each_member's_sign": {"agree": 4, "disagree": 0}, "on_each_pair's_order": {"agree": 6, "disagree": 0}, "mean_difference": -1.17, "mean_absolute_difference_as_percent_of_the_mean_size": 1.8, "mean_absolute_difference_in_changes_between_members_as_percent_of_their_mean_size": 7.3}, "r²SCAN-D4 against ωB97M-V": {"on_each_member's_sign": {"agree": 4, "disagree": 0}, "on_each_pair's_order": {"agree": 6, "disagree": 0}, "mean_difference": -7.4, "mean_absolute_difference_as_percent_of_the_mean_size": 6.3, "mean_absolute_difference_in_changes_between_members_as_percent_of_their_mean_size": 7.5}, "LC-ωPBE-D3(BJ) against ωB97M-V": {"on_each_member's_sign": {"agree": 4, "disagree": 0}, "on_each_pair's_order": {"agree": 6, "disagree": 0}, "mean_difference": 17.3, "mean_absolute_difference_as_percent_of_the_mean_size": 14.8, "mean_absolute_difference_in_changes_between_members_as_percent_of_their_mean_size": 7.4}, "ωB97M-V in C-PCM against ωB97M-V": {"on_each_member's_sign": {"agree": 4, "disagree": 0}, "on_each_pair's_order": {"agree": 6, "disagree": 0}, "mean_difference": 9.38, "mean_absolute_difference_as_percent_of_the_mean_size": 8.0, "mean_absolute_difference_in_changes_between_members_as_percent_of_their_mean_size": 6.3}}}, {"quantity": "the free energy of the whole reaction with the neutral reagent, between separate molecules with no explicit water at 25 °C, in kJ/mol", "methods_and_checks": ["Each cluster is a free molecule, whose name gives the bond that breaks after a dash, or as atoms 1 and 2 of its SMILES, and one step's rate isn't a film's etch rate. The functionals' values are def2-TZVPD single points by PySCF 2.15.1, in SMD water unless another continuum is named, on B3LYP-D4's structures, which a learned potential proposed, and with B3LYP-D4's vibrations. Any CCSD(T) is Psi4 1.11's DLPNO, with MP2's correction to the basis limit and ωB97M-V's solvation. The separate reactants are the cluster alone, and the etchant with its waters, each at 1 mol/L but for water, which is pure.", "Against eight measured equilibria, ωB97M-V's net reactions are 28 kJ/mol (109%) too favourable for the four in which HF replaces a borate's OH, and 6 (47%) off on average for the rest."], "members": [{"member": "Si(OH)–Si at a corner of a ten-atom cage cut from silicon and capped with H, as on a (111) face", "ωB97M-V": -58.8, "PBE0-D3(BJ)": -37.1, "r²SCAN-D4": -52.6, "LC-ωPBE-D3(BJ)": -41.7, "CCSD(T)": -49.3, "ωB97M-V in C-PCM": -61.9}, {"member": "Si(OH)–Ge at a corner of a ten-atom cage cut from silicon and capped with H, as on a (111) face, with Si elsewhere", "ωB97M-V": -40.7, "PBE0-D3(BJ)": -22.6, "r²SCAN-D4": -35.0, "LC-ωPBE-D3(BJ)": -30.0, "ωB97M-V in C-PCM": -42.6}, {"member": "Ge(OH)–Si at a corner of a ten-atom cage cut from silicon and capped with H, as on a (111) face, with Si elsewhere", "ωB97M-V": 11.7, "PBE0-D3(BJ)": 27.9, "r²SCAN-D4": 14.4, "LC-ωPBE-D3(BJ)": 24.2, "ωB97M-V in C-PCM": 13.1}, {"member": "Ge(OH)–Ge at a corner of a ten-atom cage cut from germanium and capped with H, as on a (111) face", "ωB97M-V": 23.5, "PBE0-D3(BJ)": 36.4, "r²SCAN-D4": 25.7, "LC-ωPBE-D3(BJ)": 28.5, "ωB97M-V in C-PCM": 26.8}], "agreement": {"margin": 4.0, "all methods": {"on_each_member's_sign": {"agree": 4, "disagree": 0}, "on_each_pair's_order": {"agree": 6, "disagree": 0}}, "PBE0-D3(BJ) against ωB97M-V": {"on_each_member's_sign": {"agree": 4, "disagree": 0}, "on_each_pair's_order": {"agree": 6, "disagree": 0}, "mean_difference": 17.2, "mean_absolute_difference_as_percent_of_the_mean_size": 51.2, "mean_absolute_difference_in_changes_between_members_as_percent_of_their_mean_size": 9.5}, "r²SCAN-D4 against ωB97M-V": {"on_each_member's_sign": {"agree": 4, "disagree": 0}, "on_each_pair's_order": {"agree": 6, "disagree": 0}, "mean_difference": 4.2, "mean_absolute_difference_as_percent_of_the_mean_size": 12.5, "mean_absolute_difference_in_changes_between_members_as_percent_of_their_mean_size": 5.0}, "LC-ωPBE-D3(BJ) against ωB97M-V": {"on_each_member's_sign": {"agree": 4, "disagree": 0}, "on_each_pair's_order": {"agree": 6, "disagree": 0}, "mean_difference": 11.3, "mean_absolute_difference_as_percent_of_the_mean_size": 33.6, "mean_absolute_difference_in_changes_between_members_as_percent_of_their_mean_size": 12.7}, "ωB97M-V in C-PCM against ωB97M-V": {"on_each_member's_sign": {"agree": 4, "disagree": 0}, "on_each_pair's_order": {"agree": 6, "disagree": 0}, "mean_difference": -0.075, "mean_absolute_difference_as_percent_of_the_mean_size": 7.2, "mean_absolute_difference_in_changes_between_members_as_percent_of_their_mean_size": 7.5}}}]}